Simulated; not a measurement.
{"formula": "NpTaO4", "space_group": "P2/c", "property": "magnetic ordering temperature, exchange couplings and magnons", "method": {"name": "r²SCAN+U (U = 1 eV on Np) fit to collinear orders' energies, with a classical Monte Carlo", "program": "The DFT code and UppASD 6.0.2", "known_error": "Our tests had too few crystals with such spins to give its error."}, "notes": ["These values belong to the calculated collinear order, which may well not be the real one, and another order would have others.", "The couplings are from the energies of collinear orders, with the relaxed crystal held. 21 runs were made, in cells of up to 24 atoms. The k-meshes have 30 to 60 points.", "The Curie–Weiss temperature is much rougher than an ordering temperature, and can have the wrong sign where couplings compete.", "With the same couplings, quantum spins S would have mean-field and Curie–Weiss temperatures (S + 1)/S times as large as these classical ones.", "With a U the couplings and magnons may still be too strong. Classical spins order too low, which can hide that in the temperature.", "The remaining notes are on the crystal's structure and ground state.", "The ground state's moments on neptunium are the spins alone, without the orbital moments that spin–orbit coupling brings. The real moments on neptunium, and their order, may be quite different, or they may vanish.", "With spin–orbit coupling a gap in r²SCAN+U is usually too narrow, so it needn't be nearer the real one than the gap without.", "r²SCAN+U can choose the wrong magnetic order, or give one to a crystal that really has none."], "caution": "Some of these results are doubtful; see the notes after them.", "values": {"neel_temperature_K": null}, "structure": {"cell": {"a": 5.273, "b": 5.636, "c": 5.459, "beta": 97.13}, "sites": [["Np", "2e", 0, 0.2293, 0.25], ["Ta", "2f", 0.5, 0.681, 0.25], ["O", "4g", 0.2571, 0.0962, 0.6149], ["O", "4g", 0.2784, 0.4358, 0.9962]], "relaxed_in": "r²SCAN+U (U = 1 eV on Np)", "starting_structure": "a calculated one from the Open Quantum Materials Database"}, "ground_state": {"method": "r²SCAN+U", "program": "dft", "energy_above_hull_meV_per_atom": 0, "magnetic_order": "antiferromagnetic"}, "notes_on_the_results": {"notes": ["Because of the f moments of Np, none of the figures below is given as a value.", "They are fitted to E = −Σ J e·e over pairs of unit vectors, so a positive J favours parallel spins. There are 7 couplings, out to 6.4 Å, which take in those of longer bonds. Of the couplings, 2 are too small to tell from none, and taken as none. The fit misses the energies by 0.05 meV per spin, where those energies span 4.0 meV per spin. So large a misfit could hide weak couplings that matter, so the results are rough. The spins are Np 4.0 μB, by the orders' net moments. Spin–orbit coupling is left out, and the functional describes the f moments of Np badly, so what follows may be far from the truth.", "The chief couplings in meV, each with the first atom's number of such neighbours and how their spins lie: Np–Np −0.18 (2 at 3.76 Å, opposed), −1.64 (2 at 4.09 Å, opposed), +0.18 (2 at 5.27 Å, parallel), −0.13 (2 at 5.64 Å, parallel), −0.08 (2 at 6.40 Å, opposed).", "All of one atom's couplings add up to: Np +3.90 meV. In such a sum each counts as positive where it favours this order. In the model, parallel spins lie 3.8 meV per spin above this order, with the structure held.", "In the model this order is stable against every small turn, so no spiral, canting or other order lies lower.", "In a classical Monte Carlo (UppASD) it orders at 6.8 K, against 15 K in mean field. The Curie–Weiss temperature is −14 K for these classical spins.", "Magnons, by UppASD's linear spin-wave theory without anisotropy: their band is 2.3 meV wide, and long waves travel at 0.78 km/s in the fastest direction and 0.22 in the slowest."]}, "run_times": {"this_property": ["r²SCAN+U single point, 9 runs (spin-polarised): from 36 s to 3.8 min (both of those: 24 atoms, 30 k-points) on 4 vCPUs, summing to 17 min.", "r²SCAN+U single point, 12 runs (24 atoms, spin-polarised): from 14 s to 70 s (both of those: 36 k-points) on 16 vCPUs (Intel Xeon), summing to 8.3 min.", "UppASD, classical Heisenberg Monte Carlo temperature scan with the model's ground state and spin waves (2 spins and 10 couplings per cell, supercells of some thousands of spins): 18 s on 16 vCPUs (AMD EPYC).", "Together these used 3.4 vCPU-hours."]}}